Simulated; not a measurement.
{"formula": "CdZnGe2P4", "space_group": "I-4", "property": "point defect", "of": {"defect": "Li on Zn's site"}, "method": {"name": "DD-RSH-CAM supercell at one k-point, with the atoms held where r²SCAN left them after a search in PBEsol, and corrected for its size", "program": "VASP 6.6.1, with our DFT code for the band gap and the permittivities, and pydefect 0.10.1 for the correction", "known_error": "Four deep acceptors' levels were 0.4 to 1.2 eV deeper than measured."}, "notes": ["Charges from +1 to −1 were calculated, in a supercell of 48 atoms whose images lie 10.4 Å apart. There, at one mean-value k-point, away from Γ, VASP relaxed eight defect structures with PBEsol, and then, with r²SCAN, the best at each charge that the defect held. A relaxation stops, often at its first step in the second functional, once it is predicted to gain under 4 meV more in the first or 8 meV in the second, and that gain is counted. One that runs out of steps may have up to 50 meV left. The size correction (after Kumagai and Oba) uses a static permittivity of 12.8 to 12.9 by axis.", "Only the nearest neighbours are listed, so longer bonds may be left out.", "A shallow level's depth isn't the hybrid's own, since the model takes its mass and permittivity from the study in r²SCAN.", "The remaining notes are on the crystal's structure and ground state.", "The gap in r²SCAN is typically 20 to 30% too narrow, by our tests."], "caution": "Some of these results are doubtful; see the notes after them.", "values": {"host_band_gap_eV": 1.92, "stable_charges": [0, -1], "transition_levels": [{"charges": "0/-1", "above_valence_band_eV": 0.03, "below_conduction_band_eV": 1.89, "kind": "shallow acceptor"}]}, "structure": {"cell": {"a": 5.594, "c": 10.817}, "sites": [["Cd", "2a", 0, 0, 0], ["Zn", "2c", 0, 0.5, 0.25], ["Ge", "2b", 0, 0, 0.5], ["Ge", "2d", 0, 0.5, 0.75], ["P", "8g", 0.2311, 0.2379, 0.6302]], "relaxed_in": "r²SCAN", "starting_structure": "a calculated one from the Open Quantum Materials Database"}, "ground_state": {"method": "r²SCAN", "program": "our DFT code", "energy_above_hull_meV_per_atom": 12, "magnetic_order": "none"}, "notes_on_the_results": {"notes": ["VASP then ran DD-RSH-CAM on two of the defect's structures and on the perfect cell, with the atoms held. Those are the states that were stable in r²SCAN or might become so, and the hybrid hasn't tested any other charge. The valence-band top is the perfect cell's highest level, moved by r²SCAN's step from its k-point to the true top, and the gap of 1.9 eV is DD-RSH-CAM's by our DFT code. DD-RSH-CAM's share of exact exchange falls from 100% at short range to 9% at long range, which is the inverse of the crystal's electronic permittivity, and is half way between at 0.4 Å.", "As the Fermi level rises through the gap, the defect's charge goes from 0 to −1. (0/−1) is shallow: no deeper state of its hole was found, and a hydrogen-like model with a calculated band mass of 0.35 free-electron masses binds it by roughly 0.029 eV. No positive state was found to be stable in the gap.", "Counting from the valence-band top, the study from r²SCAN's energies, in HSE06's gap of 1.8 eV, has (0/−1) shallow, about 0.029 eV from the valence-band top by a hydrogen-like model.", "At a charge of −1, it has 4 P at 2.40 Å, where Zn had 4 P at 2.39 Å.", "In DD-RSH-CAM some of the charge is in a band at a charge of 0, so that state is left out.", "These further numbers aren't settled. A state at a charge of 0 isn't counted, since some of the charge is in a band. If it is counted, then by DD-RSH-CAM's own states, at 0 and −1, (0/−1) lies 0.13 eV above the valence-band top. The energy of so spread a hole depends on the cell. At its one k-point, the perfect crystal's highest filled level lies 0.22 eV below the valence-band top, and the hole gains up to 0.17 eV by exchange with itself."]}, "run_times": {"this_property": ["Our DFT code, r²SCAN DFPT permittivity and Born charges with their ground state (8 atoms, 128 k-points, 9×9×9 k-mesh for the density and further k-points of its own for the field's response): 1.7 min on 16 vCPUs (AMD EPYC).", "Our DFT code, RPA@r²SCAN dielectric matrix at one q-point with its ground state (8 atoms, 4 k-points, 706 empty bands, 150 eV screening cutoff): 8 s on 16 vCPUs (AMD EPYC).", "Our DFT code, DD-RSH-CAM single point (8 atoms, 5×5×5 k-mesh): 61 s on 16 vCPUs (AMD EPYC).", "Our DFT code, DD-RSH-CAM's screened stand-in single point with band energies (8 atoms, 5×5×5 k-mesh, bands at 2 k-points): 90 s on 16 vCPUs (AMD EPYC).", "Our DFT code, r²SCAN single point (8 atoms, 4×4×4 k-mesh): 5 s on 4 vCPUs (Intel Xeon 6975P-C).", "Our DFT code, HSE06 single point with band energies (8 atoms, 5×5×5 k-mesh, bands at 2 k-points): 71 s on 16 vCPUs (AMD EPYC).", "Our DFT code, r²SCAN single point with band energies (8 atoms, 128 k-points, bands at 4 k-points): 6 s on 4 vCPUs (AMD EPYC).", "Our DFT code, r²SCAN DFPT Γ-point phonons, permittivity and Born charges with their ground state (8 atoms, 128 k-points, 9×9×9 k-mesh for the density and further k-points of its own for the field's response): 1.7 min on 16 vCPUs (AMD EPYC).", "pydefect, finite-size charge corrections, 8 runs: 2 to 4 s each on 4 vCPUs, summing to 19 s.", "Its runs, timed or not, include those on the perfect crystal, and the semilocal search for the defect's structures."]}}